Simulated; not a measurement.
{"formula": "LaNi2Rh3", "space_group": "P6/mmm", "property": "electric field gradients and quadrupole couplings", "method": {"name": "r²SCAN", "program": "our DFT code", "known_error": "In our tests on 74 crystals, 83 quadrupole couplings of various elements lay typically 10% from the measured ones, and within 25% four times in five, though small ones can be far off."}, "notes": ["The gradients are for atoms at rest. Vzz is the tensor's principal value of largest size. A coupling is the size of eQVzz/h, for the isotope's tabulated quadrupole moment Q (Stone, IAEA, INDC(NDS)-0833, 2021).", "The gradient at Ni is less sure than the known error says. In our repeats of gradients over 0.3 × 10²¹ V/m² that passed our other checks, our DFT code's and VASP's sizes differed by over a quarter at 17 of 48 sites of Ni and 12 of 44 of Ir, against 4% of all others."], "caution": "Some of these results are doubtful; see the notes after them.", "values": {"sites": {"La": {"Vzz_1e21_V_per_m2": 7.29, "asymmetry": 0.0, "Vzz_axis": "along c", "isotope": "139La", "quadrupole_coupling_size_MHz": 36.3, "highest_NQR_line_MHz": 7.78}, "Ni": {"Vzz_1e21_V_per_m2": 1.22, "asymmetry": 0.0, "isotope": "61Ni", "quadrupole_coupling_size_MHz": 4.78, "highest_NQR_line_MHz": 2.39}, "Rh": {"Vzz_1e21_V_per_m2": -3.86, "asymmetry": 0.21}}}, "structure": {"cell": {"a": 5.257, "c": 4.008}, "sites": [["La", "1a", 0, 0, 0], ["Ni", "2c", "1/3", "2/3", 0], ["Rh", "3g", 0.5, 0, 0.5]], "relaxed_in": "r²SCAN", "starting_structure": "a calculated one from the Materials Project"}, "ground_state": {"method": "r²SCAN", "program": "our DFT code", "energy_above_hull_meV_per_atom": 6, "magnetic_order": "none"}, "notes_on_the_results": {"notes": ["At Ni and Rh, a coarser mesh of k-points may change the gradient by up to a quarter, or by 0.04 × 10²¹ V/m² where it is small."]}, "run_times": {"this_property": ["Our DFT code, r²SCAN single point with electric field gradients, 2 runs (6 atoms): 28 s (2,304 k-points) and 34 s (5,120 k-points) on 4 vCPUs (AMD EPYC)."]}}